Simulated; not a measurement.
{"formula": "Ag2AlAsSe4", "space_group": "I-4", "property": "band gap", "method": {"name": "HSE06, without phonons or spin–orbit coupling, but for the values that name the coupling", "program": "dft", "known_error": "In our tests on 80 compounds of Cu or Ag, HSE06 missed the measured gap by 0.35 eV on average, and was usually too narrow."}, "notes": ["HSE06's band edges were sought on its k-mesh, at points where the ground state's bands lie at or near their edges, and where its own levels pointed to a narrower gap. So a place that symmetry doesn't fix is usually taken from those bands, and is only rough.", "Coordinates of k are in the reciprocal axes of the conventional cell."], "values": {"band_gap_eV": 1.48, "gap_type": "indirect", "valence_top_at": "near k = (0.34, 0.07, 0)", "conduction_bottom_at": "near k = (0, 0, 0.27)", "least_direct_gap_eV": 1.74, "least_direct_gap_at": "near k = (0, 0, 0.42)", "band_gap_with_spin_orbit_eV": 1.43}, "structure": {"cell": {"a": 6.054, "c": 11.308}, "sites": [["Ag", "2a", 0, 0, 0], ["Ag", "2c", 0, 0.5, 0.25], ["Al", "2b", 0, 0, 0.5], ["As", "2d", 0, 0.5, 0.75], ["Se", "8g", 0.2304, 0.2342, 0.618]], "relaxed_in": "r²SCAN+rVV10", "starting_structure": "a calculated one from the Alexandria database"}, "ground_state": {"method": "r²SCAN+rVV10", "program": "dft", "energy_above_hull_meV_per_atom": 127, "band_gap_eV": 1.1, "magnetic_order": "none"}, "notes_on_the_results": {"notes": ["The gap with spin–orbit coupling is HSE06's, less the 0.05 eV that the coupling takes from the gap in r²SCAN on this structure."]}, "run_times": {"this_property": ["HSE06 single point with band energies (8 atoms, 75 k-points, bands at 12 k-points): 31 s on 16 vCPUs (AMD EPYC).", "r²SCAN single point, 2 runs (8 atoms): 8 s (4×4×4 k-mesh) and 13 s (200 k-points) on 4 vCPUs (AMD EPYC).", "r²SCAN single point with band energies, 3 runs (8 atoms, 4×4×4 k-mesh): from 12 s (bands at 19 k-points) to 18 s (bands at 63 k-points) on 4 vCPUs (AMD EPYC), summing to 42 s.", "r²SCAN+SOC single point with band energies (8 atoms, 4×4×4 k-mesh, with a search for the band edges over many further k-points): 20 s on 16 vCPUs (AMD EPYC).", "Together these used 18 vCPU-minutes.", "Of these, the runs added for a study of the band edges with spin–orbit coupling (methods run: r²SCAN, r²SCAN+SOC) used 9.5 vCPU-minutes.", "A calculation may also rest on runs that weren't added for it."]}}